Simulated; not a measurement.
{"formula": "Bi2Te", "space_group": "I4_1/amd", "property": "optical response and colour of a metal", "method": {"name": "r²SCAN+rVV10", "program": "dft", "known_error": "In our tests on 21 metals, its reflectance near 633 nm missed the measured one by 4 percentage points in the median, but by 19 to 28 in copper, TiN and AuAl₂, and in an earlier test by 38 in VN."}, "notes": ["The spectrum is that of independent particles, without local fields or spin–orbit coupling. The free electrons' damping isn't calculated, but taken as 0.1 eV. The transitions between bands are smeared by 0.1 eV, and their lifetimes, which would smooth peaks and dips, are left out.", "A reflectance is a flat surface's at normal incidence, and the colour is that of its mirror reflection in daylight. They and ε are means over polarisations. The film is free-standing and has that mean ε, and the sunlight is AM1.5G. The sphere is far smaller than the wavelength, and a value for a range is a mean over photon energy.", "The lowest plasmon is taken as the first energy at which ε₁ rises through zero with an ε₂ under 2, or under 5 if that zero is sharp. The strongest peak of energy loss can lie far higher. Over 8 eV ε₁ often grazes zero, so the plasmon can be many eV wide, and another zero could have counted. Its energy hasn't been tested against measurement."], "caution": "The crystal's structure or ground state is in some doubt; see the notes after the results.", "structure": {"origin_choice": 2, "cell": {"a": 8.215, "c": 6.18}, "sites": [["Bi", "8c", 0, 0, 0], ["Te", "4b", 0, 0.25, 0.375]], "relaxed_in": "r²SCAN+rVV10", "starting_structure": "a calculated one from the Alexandria database"}, "values": {"unscreened_plasma_energy_of_free_electrons_eV": 4.21, "least_unscreened_plasma_energy_over_polarisations_eV": 3.97, "polarisation_of_plasmon_and_onset": "none, as they are those of the mean ε", "lowest_plasmon_eV": 14.65, "interband_onset_eV": null, "reflectance_percent": {"450 nm": 60, "550 nm": 60, "633 nm": 64, "650 nm": 64}, "permittivity_at_633_nm": {"ε1": -7.8, "ε2": 22}, "interband_ε2": {"0.5 eV": 103, "0.75 eV": 44, "1 eV": 27, "1.25 eV": 23, "1.5 eV": 26, "2 eV": 20, "3 eV": 14, "5 eV": 4.5}, "plasmonic_quality_−ε1/ε2_at_633_nm": 0.36, "colour_CIELAB": {"L*": 82, "a*": 1, "b*": 1, "C*": 2}, "sunlight_absorbed_by_an_opaque_piece_percent": 34, "daylight_through_a_10_nm_film_percent": 22, "width_of_hyperbolic_range_eV": 0.0, "absorption_of_a_small_sphere_in_water_um2_per_um3": {"400 to 700 nm": 17, "700 to 1350 nm": 4.8}, "mean_interband_ε2_from_800_to_2500_nm": 38}, "ground_state": {"method": "r²SCAN+rVV10", "program": "dft", "energy_above_hull_meV_per_atom": 101, "magnetic_order": "none"}, "notes_on_the_results": {"notes": ["The free electrons' plasma energy is 4.21 eV (4.3 across c and 4.0 along c). With the transitions between bands, the lowest plasmon lies at 14.65 eV, where the mean ε₁ rises through zero and ε₂, with the free electrons' part, is 0.52.", "Up to 8 eV, the mean ε₂ of the transitions between bands has a local peak of 4.4 at 6.4 eV. It is already over 1 at 0.3 eV, the lowest energy that is looked at, so no onset is given. A clear window, in which it stays under 1 just above the plasmon, is looked for only where the plasmon lies under 5 eV.", "At 633 nm, depending on the polarisation, it reflects 66% across c and 61% along c, a contrast of 5 points.", "The absorption of a small sphere of it in water has no strong, clear peak between 0.5 and 5 eV, but rises to 91 μm² per μm³ by 5 eV. The sphere's plasmon needs ε₁ near −3.5 and a small ε₂.", "From 1.13 eV to 1.83 eV, ε₁ is negative for one polarisation and positive for another, and that is the widest of several such stretches. But to count as hyperbolic it has to be larger in size than ε₂ in both, and no such range is 0.05 eV wide. Within that stretch it comes nearest at 1.36 eV, where ε is −13 + 21i across c and 7.3 + 33i along c.", "The remaining notes are on the crystal's structure and ground state.", "Another structure of this formula, one built by analogy with a form of Sb₂Te, in space group P-3m1, lies 87 meV per atom below the crystal."]}, "run_times": {"this_property": ["r²SCAN+rVV10 single point with independent-particle optics (6 atoms, 7×7×7 k-mesh, 103 bands, k·p interpolation between the k-points): 80 s on 4 vCPUs (AMD EPYC)."]}}